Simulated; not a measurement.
{"formula": "N2S4O2", "space_group": "P-1", "property": "effective masses", "method": {"name": "r²SCAN+rVV10 without spin–orbit coupling or phonons, as the bare bands' conductivity masses, averaged over each edge's carriers at 300 K", "program": "The DFT code and BoltzTraP2 26.3.1"}, "notes": ["A carrier's mass is the harmonic mean over directions.", "The distance to the next band is the least at one k-point, among the states within 0.1 eV of the edge.", "A density-of-states mass gives the effective density of states at 300 K, and can lie under the conductivity mass where a band isn't parabolic.", "Coordinates of k are in the reciprocal axes of the conventional cell.", "The remaining notes are on the crystal's structure and ground state.", "In a crystal of molecules, the gap in r²SCAN+rVV10 was typically 35 to 45% narrower than by G₀W₀ in our tests."], "caution": "Some of these results are doubtful; see the notes after them.", "structure": {"cell": {"a": 4.067, "b": 7.715, "c": 10.22, "alpha": 111.4, "beta": 92.95, "gamma": 101.88}, "sites": [["N", "2i", 0.1452, 0.1796, 0.221], ["N", "2i", 0.2207, 0.8501, 0.3714], ["S", "2i", -0.0065, 0.7925, 0.2144], ["S", "2i", 0.1185, 0.7515, 0.4749], ["S", "2i", 0.2711, 0.9783, 0.1396], ["S", "2i", 0.2596, 0.3605, 0.1887], ["O", "2i", 0.1952, 0.4018, 0.5716], ["O", "2i", 0.4854, 0.3512, 0.0801]], "relaxed_in": "r²SCAN+rVV10", "starting_structure": "a calculated one from the Materials Project"}, "values": {"electron_mass_mₑ": 2.8, "electron_masses_by_direction_mₑ": {"at 11° from a": 1.5, "at 15° from c": 2.5, "at 6° from the normal to the ac plane": 34}, "electron_density_of_states_mass_mₑ": 5.1, "effective_density_of_conduction_states_at_300_K_per_cm3": 2.9e+20, "conduction_bottom_at": "zone-boundary point k = (0, 0.5, −0.5)", "distance_to_the_next_conduction_band_eV": 0.08, "hole_mass_mₑ": 5.4, "hole_masses_by_direction_mₑ": {"at 7° from a": 2.7, "at 18° from b": 7.2, "at 12° from the normal to the ab plane": 21}, "hole_density_of_states_mass_mₑ": 4.7, "effective_density_of_valence_states_at_300_K_per_cm3": 2.5e+20, "valence_top_at": "zone-boundary point k = (0.5, 0, 0)", "distance_to_the_next_valence_band_eV": 0.04}, "ground_state": {"method": "r²SCAN+rVV10", "program": "dft", "energy_above_hull_meV_per_atom": 298, "magnetic_order": "none"}, "notes_on_the_results": {"on_the_method": {"known_error": "We have no test on crystals of molecules or on bands as narrow as its holes', whose masses depend strongly on the functional, and whose real carriers often hop as small polarons."}}, "run_times": {"this_property": ["r²SCAN+rVV10 single point with band energies, 5 runs (16 atoms, 36 k-points): from 13 s (bands at 98 k-points) to 15 s (bands at 320 k-points) on 16 vCPUs (Intel Xeon), summing to 69 s.", "r²SCAN+rVV10 single point with band energies (16 atoms, 36 k-points, bands at 1 k-point): 12 s on 4 vCPUs (Intel Xeon).", "BoltzTraP2, band interpolation and Boltzmann transport (16 atoms, 7 bands, 582 irreducible k-points): 9 s on 4 vCPUs (AMD EPYC).", "Together these used 20 vCPU-minutes."]}}